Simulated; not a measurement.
{"formula": "CsK2Mg3H9", "space_group": "R-3m", "property": "spin–orbit splittings at the band edges", "method": {"name": "r²SCAN with spin–orbit coupling", "program": "dft", "known_error": "In our tests on 11 semiconductors with no atom heavier than tellurium, r²SCAN's split-off energies were typically 5% under the measured ones (in Carrier and Wei, arXiv:cond-mat/0403409), while its gaps are usually too narrow, and its spin splittings have had only one test against measurement (Sakano et al., arXiv:1205.3005)."}, "notes": ["The bands, and so the gap, were made self-consistent with spin–orbit coupling, with no atom moved.", "The crystal has an inversion, which with time reversal keeps every level twofold, so no band's spins are split.", "Coordinates of k are in the reciprocal axes of the conventional cell.", "The remaining notes are on the crystal's structure and ground state.", "The gap in r²SCAN is typically 20 to 30% too narrow, by our tests."], "values": {"r²SCAN_gap_without_the_coupling_eV": 3.27, "r²SCAN_gap_with_the_coupling_eV": 3.27, "valence_top_at": "zone-boundary point k = (0.5, 0, 0.5)", "conduction_bottom_at": "zone-boundary point k = (0, 0, 1.5)", "valence_spin_splitting_meV": 0, "valence_spin_splitting_coefficient_α_eV_Å": 0, "conduction_spin_splitting_meV": 0, "conduction_spin_splitting_coefficient_α_eV_Å": 0}, "structure": {"cell": {"a": 5.966, "c": 21.981}, "sites": [["Cs", "3a", 0, 0, 0], ["K", "6c", 0, 0, 0.2138], ["Mg", "3b", 0, 0, 0.5], ["Mg", "6c", 0, 0, 0.3791], ["H", "9e", 0.5, 0, 0], ["H", "18h", 0.1434, 0.8566, 0.558]], "relaxed_in": "r²SCAN", "starting_structure": "a calculated one, made by putting other elements into a structure from the Materials Project or the Crystallography Open Database and relaxing it with the learned potential PET-OMat"}, "ground_state": {"method": "r²SCAN", "program": "dft", "energy_above_hull_meV_per_atom": 34, "magnetic_order": "none"}, "notes_on_the_results": {"notes": ["Without the coupling, neither edge is a threefold level that lies clear of the other bands, so no split-off energy is given."]}, "run_times": {"this_property": ["r²SCAN+SOC single point with band energies (15 atoms, 50 k-points, with a search for the band edges over many further k-points): 9 s on 16 vCPUs (Intel Xeon)."]}}